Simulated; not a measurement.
{"formula": "ScCoAl2", "space_group": "Pnma", "property": "Bader charges", "method": {"name": "r²SCAN, with Bader's analysis of the density", "program": "our DFT code", "known_error": "In our tests on over 100 crystals, our DFT code's and VASP's mean charges of an element differed by 0.01 e in the median, and by about 0.3 e at most, in perchlorates, where our DFT code's match a calculation with all the electrons."}, "notes": ["Sites are numbered by element in the order of the structure's list, and are given only where an element's atoms differ by 0.05 e or more.", "A Bader charge is not an oxidation state: in a salt it's usually smaller, and in an alloy it also counts how the atoms share the space.", "Our own script averages the atoms' charges, and gives any maximum of the density on a bond between two like atoms of a non-metal or metalloid to those atoms.", "Electrons between the atoms, as in an electride, count as an atom's unless the density has a maximum there.", "The remaining notes are on the crystal's structure and ground state.", "r²SCAN puts the magnetic metals Cr, Fe and Co too low in energy beside many of their compounds, so one that has been made can seem unstable, most of all where that element is among its competing phases."], "structure": {"cell": {"a": 14.024, "b": 6.885, "c": 5.176}, "sites": [["Sc", "4c", 0.0993, 0.25, 0.2414], ["Sc", "4c", 0.3651, 0.25, 0.9574], ["Co", "4c", 0.1911, 0.25, 0.7079], ["Co", "4c", 0.4253, 0.25, 0.4875], ["Al", "8d", 0.0413, 0.0572, 0.7567], ["Al", "8d", 0.2134, 0.5482, 0.9392]], "relaxed_in": "r²SCAN", "starting_structure": "a calculated one from the Alexandria database"}, "values": {"mean_charges_e": {"Sc": 1.51, "Co": -3.62, "Al": 1.05}, "charges_of_unlike_sites_e": {"Co1": -3.69, "Co2": -3.55, "Al1": 0.92, "Al2": 1.19}, "mean_basin_volumes_Å3": {"Sc": 11.5, "Co": 28.2, "Al": 11.4}}, "ground_state": {"method": "r²SCAN", "program": "our DFT code", "energy_above_hull_meV_per_atom": 15, "magnetic_order": "none"}, "run_times": {"this_property": ["Our DFT code, r²SCAN single point with Bader charges (32 atoms, 180 k-points): 46 s on 16 vCPUs (AMD EPYC)."]}}